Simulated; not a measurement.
{"formula": "Y5Ga4", "space_group": "C2/m", "property": "relaxed structure and formation energy", "method": {"name": "r²SCAN", "program": "dft", "known_error": "On alloys and other crystals with few anions or none in our tests, it missed measured formation enthalpies by 0.05 eV per atom and volumes by 1.5% on average. Its competing phases and elements may have used any of our builds. Put on one zero, their energies agreed within 0.13 meV per atom in nine of ten, but about one magnetic run in fifty ended in another state."}, "notes": ["A learned potential took the relaxation's first steps, and DFT finished it. No distortion of lower symmetry was looked for, except any that an order of spins or orbitals brings, so the crystal may be unstable against one.", "The hull is built from a list of measured and predicted phases of these elements, in the same method. Most of those were relaxed by a learned potential and then loosely by DFT, which in a few left the potential's cell as it was.", "In our tests the cohesive energies of 22 transition metals missed by 0.4 eV per atom on average, and a compound carries its elements' errors in proportion.", "The states at the Fermi level are averaged over about 0.1 eV.", "A label such as Y1 counts that element's sites, in the structure's order.", "The formation energy is relative to hcp Y (ferromagnetic in r²SCAN, unlike the real metal; the moments lower that metal by about 40 meV per Y atom) and α-Ga.", "Our list of phases has no other structure of this formula, so none was compared."], "caution": "Some of these results are doubtful; see the notes after them.", "structure": {"cell": {"a": 10.882, "b": 4.41, "c": 10.051, "beta": 112.07}, "sites": [["Y", "2a", 0, 0, 0], ["Y", "4i", 0.1019, 0, 0.3918], ["Y", "4i", 0.2412, 0, 0.8224], ["Ga", "4i", 0.3865, 0, 0.3917], ["Ga", "4i", 0.4512, 0, 0.1673]], "relaxed_in": "r²SCAN", "before_relaxation": {"source": "a calculated one from the Alexandria database", "space_group": "C2/m", "cell": {"a": 10.944, "b": 4.434, "c": 10.039, "beta": 112.64}, "sites": [["Y", "2a", 0, 0, 0], ["Y", "4i", 0.1022, 0, 0.3915], ["Y", "4i", 0.2428, 0, 0.8246], ["Ga", "4i", 0.3829, 0, 0.3905], ["Ga", "4i", 0.4508, 0, 0.1673]]}}, "values": {"formation_energy_eV_per_atom": -0.673, "energy_above_hull_meV_per_atom": 29, "cohesive_energy_eV_per_atom": 4.22, "band_gap_eV": 0.0, "states_at_fermi_level_per_eV_per_atom": 0.48, "unenhanced_sommerfeld_coefficient_mJ_per_K2_per_mol_of_atoms": 1.13, "density_g_per_cm3": 5.38, "volume_Å3_per_atom": 24.83, "magnetic_order": "ferromagnetic", "kind_of_order_is_decided_in_this_method": true, "net_moment_μB_per_formula_unit": 1.4, "dimensions_of_bonding": 3, "is_polar": false, "nearest_neighbours_Å": {"Ga–Ga": 2.6, "Y–Ga": 2.94}, "neighbours": {"Y1": "4 Ga at 2.94 Å and 8 Y (4 at 3.49, 2 at 3.67 and 2 at 3.69 Å)", "Y2": "7 Ga at 3.07 to 3.22 Å and 8 Y at 3.54 to 4.01 Å", "Y3": "6 Ga at 3.03 to 3.36 Å and 7 Y at 3.49 to 4.01 Å", "Ga1": "2 Ga at 2.60 and 2.61 Å (104° apart) and 7 Y at 3.03 to 3.22 Å", "Ga2": "1 Ga at 2.60 Å and 8 Y at 2.94 to 3.36 Å"}, "lowest_mixture_of_other_formulas": [{"formula": "Y3Ga2", "space_group": "I4/mcm", "share_of_atoms": 0.556, "formation_energy_eV_per_atom": -0.653, "structure_is_from": "the Materials Project"}, {"formula": "YGa", "space_group": "Cmcm", "share_of_atoms": 0.444, "formation_energy_eV_per_atom": -0.764, "structure_is_from": "the Materials Project"}], "energy_above_that_mixture_meV_per_atom": 29}, "notes_on_the_results": {"notes": ["The relaxed crystal is itself among the listed phases, one from Alexandria.", "DFT often gives a metal weak moments that the real one lacks, so this one's may not be real."]}, "run_times": {"relaxation_and_ground_state": ["The learned potential PET-MAD, first guess at the structure, which DFT may not use (9 atoms): 16 s on 4 vCPUs (AMD EPYC).", "r²SCAN single point, 2 runs (9 atoms): 10 s (144 k-points, light settings) and 21 s (50 k-points, spin-polarised) on 4 vCPUs (AMD EPYC).", "r²SCAN single point, 10 runs: from 9 s (9 atoms, 144 k-points, spin-polarised, light settings) to 33 s (9 atoms, 480 k-points, spin-polarised) on 16 vCPUs (AMD EPYC), summing to 2.5 min.", "r²SCAN relaxation, 2 runs (9 atoms, 200 k-points): 11 s (4 steps) and 34 s (spin-polarised, 5 steps) on 16 vCPUs (AMD EPYC).", "r²SCAN single point with band energies (9 atoms, 480 k-points, bands at 264 k-points, spin-polarised): 41 s on 16 vCPUs (AMD EPYC).", "Together these used 67 vCPU-minutes."]}}